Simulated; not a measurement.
{"formula": "Ba2BiInSe5", "space_group": "Cmc2_1", "property": "second-order optical susceptibility", "method": {"name": "r²SCAN perturbation theory to third order, for the electrons at low frequency with the ions held, on the structure from r²SCAN+rVV10", "program": "The DFT code, with our own scripts for the figures over directions", "known_error": "In our tests on CdTe, ZnGeP₂, GaAs and ZnO, whose gaps in r²SCAN are under 1.5 eV, the largest entries were 1.2, 1.2, 1.35 and 3.2 times those measured with infrared light (ZnO's by Zu et al., arXiv:2304.14532), and a smaller entry was far rougher."}, "notes": ["The response has local fields but no excitons, and keeps r²SCAN's own gap, which is about 1.5 eV on its k-mesh, though a mesh can miss the band edges.", "d is half of χ⁽²⁾, in Voigt's notation with x, y and z along a, b and c. Symmetry, and Kleinman's at low frequency, gives the entries that aren't listed, and all change sign in the inverted crystal.", "A powder's d is Kurtz and Perry's root mean square over orientations, which ignores phase matching. The largest d is a size, without its sign.", "If spin–orbit coupling, which this response leaves out, makes the real gap narrower than r²SCAN's is without it, the electrons' response is probably larger.", "Where a cation has a lone pair, as Pb, Bi and Sn can, r²SCAN can greatly overstate the polar distortion, as it did in PbTiO₃ and Sn₂P₂S₆.", "The tests that give the known error had no compound of Bi."], "caution": "The crystal's structure or ground state is in some doubt; see the notes after the results.", "values": {"powder_d_pm_per_V": 10.4, "largest_d_with_pump_and_harmonic_polarised_alike_pm_per_V": 17.3, "light_polarised_for_that_d": "at θ = 55° from z and φ = 0° from x", "d_pm_per_V": {"d31": -15.1, "d32": 8.12, "d33": 0.72}, "refractive_indices_for_light_polarised": {"along a": 2.878, "along b": 2.621, "along c": 2.624}, "miller_ratio_pm_per_V": 0.041}, "structure": {"cell": {"a": 4.325, "b": 19.093, "c": 13.23}, "sites": [["Ba", "4a", 0, 0.1134, 0], ["Ba", "4a", 0, 0.129, 0.3735], ["Bi", "4a", 0, 0.2163, 0.6632], ["In", "4a", 0, 0.442, 0.2438], ["Se", "4a", 0, 0.045, 0.6322], ["Se", "4a", 0, 0.2847, 0.0177], ["Se", "4a", 0, 0.3125, 0.32], ["Se", "4a", 0, 0.3585, 0.6843], ["Se", "4a", 0, 0.4957, 0.914]], "relaxed_in": "r²SCAN+rVV10", "starting_structure": "a measured one from the Crystallography Open Database"}, "ground_state": {"method": "r²SCAN+rVV10", "program": "dft", "energy_above_hull_meV_per_atom": 0, "magnetic_order": "none"}, "notes_on_the_results": {"notes": ["Miller's ratio is the powder's d over the cube of the mean linear susceptibility. The run bounds its own numerical error at 0.04 pm/V in an entry of d.", "The remaining notes are on the crystal's structure and ground state.", "Spin–orbit coupling narrows the gap in r²SCAN+rVV10 little, if at all. In our tests on such compounds of Pb, Bi or Po, that gap was typically 20 to 30% narrower than HSE06's, which may itself be too wide."]}, "run_times": {"this_property": ["r²SCAN DFPT Raman tensors and χ⁽²⁾ with their ground state (18 atoms, 20 k-points, 160-point k-mesh for the density and further k-points of its own for the field's response): 33 min on 16 vCPUs (Intel Xeon)."]}}